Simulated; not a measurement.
{"formula": "Ba2TmCu3O6", "space_group": "P4/mmm", "property": "relaxed structure and formation energy", "method": {"name": "r²SCAN", "program": "our DFT code", "known_error": "On compounds of trivalent lanthanides with 4f in the core in our tests, it missed measured volumes by 1.5% and five formation enthalpies by 0.1 eV per atom on average. Its competing phases and elements may have used any of our builds. Put on one zero, their energies agreed within 0.13 meV per atom in nine of ten, but about one magnetic run in fifty ended in another state."}, "notes": ["A learned potential took the relaxation's first steps, and DFT finished it. No distortion of lower symmetry was looked for, except any that an order of spins or orbitals brings, so the crystal may be unstable against one.", "The hull is built from a list of measured and predicted phases of these elements, in the same method. Most of those were relaxed by a learned potential and then loosely by DFT, which in a few left the potential's cell as it was.", "A label such as Cu1 counts that element's sites, in the structure's order.", "The formation energy is relative to bcc Ba, hcp Tm (taken without spin, though weak 5d moments would lower that metal by about 25 meV per atom in r²SCAN with 4f frozen), fcc Cu and O₂ molecules.", "Our list of phases has no other structure of this formula, so none was compared.", "Tm is calculated as trivalent, with its 4f electrons held in the core, so their moment and levels are left out. Its PAW file is pslibrary's, regenerated with an added f projector that was set by agreement with VASP.", "Its gap is called direct or indirect in the zone of the magnetic cell, which is twice as large as the crystal's primitive cell and folds its bands.", "r²SCAN can choose the wrong magnetic order, or give one to a crystal that really has none."], "caution": "Some of these results are doubtful; see the notes after them.", "structure": {"cell": {"a": 3.826, "c": 11.885}, "sites": [["Ba", "2g", 0, 0, 0.3048], ["Tm", "1a", 0, 0, 0], ["Cu", "1d", 0.5, 0.5, 0.5], ["Cu", "2h", 0.5, 0.5, 0.1313], ["O", "2h", 0.5, 0.5, 0.3487], ["O", "4i", 0, 0.5, 0.1171]], "relaxed_in": "r²SCAN", "before_relaxation": {"source": "a calculated one from the Open Quantum Materials Database", "space_group": "P4/mmm", "cell": {"a": 3.827, "c": 11.832}, "sites": [["Ba", "2g", 0, 0, 0.3064], ["Tm", "1a", 0, 0, 0], ["Cu", "1d", 0.5, 0.5, 0.5], ["Cu", "2h", 0.5, 0.5, 0.1365], ["O", "2h", 0.5, 0.5, 0.3481], ["O", "4i", 0, 0.5, 0.1181]]}}, "values": {"formation_energy_eV_per_atom": -2.153, "energy_above_hull_meV_per_atom": 0, "band_gap_eV": 0.21, "gap_is_direct": false, "least_direct_gap_eV": 0.68, "density_g_per_cm3": 6.97, "volume_Å3_per_atom": 14.5, "magnetic_order_without_4f_moments": "antiferromagnetic", "kind_of_order_is_decided_in_this_method": true, "net_moment_without_4f_moments_μB_per_formula_unit": 0.0, "dimensions_of_bonding": 3, "is_polar": false, "nearest_neighbours_Å": {"Cu–O": 1.8, "Tm–O": 2.37, "Ba–O": 2.76}, "neighbours": {"Ba": "8 O (4 at 2.76 and 4 at 2.94 Å)", "Tm": "8 O at 2.37 Å [TmO₈ cube]", "Cu1": "2 O at 1.80 Å (180° apart)", "Cu2": "5 O (4 at 1.92 and 1 at 2.58 Å) [CuO₄ square]", "O1": "2 Cu at 1.80 and 2.58 Å and 4 Ba at 2.76 Å", "O2": "2 Cu at 1.92 Å (170° apart), 2 Tm at 2.37 Å and 2 Ba at 2.94 Å"}, "shortest_distances_of_other_pairs_Å": {"Cu–Cu": 3.12, "Tm–Cu": 3.12, "Ba–Cu": 3.4, "Ba–Tm": 3.62, "Ba–Ba": 3.83, "Tm–Tm": 3.83}, "lowest_mixture_of_other_formulas": [{"formula": "BaTm2CuO5", "space_group": "Pnma", "share_of_atoms": 0.375, "formation_energy_eV_per_atom": -3.068, "structure_is_from": "the Materials Project"}, {"formula": "BaCuO2", "space_group": "Cmcm", "share_of_atoms": 0.333, "formation_energy_eV_per_atom": -1.864, "structure_is_from": "the Materials Project"}, {"formula": "BaCu2O2", "space_group": "I4_1/amd", "share_of_atoms": 0.208, "formation_energy_eV_per_atom": -1.495, "structure_is_from": "the Materials Project"}, {"formula": "CuO", "space_group": "C2/c", "share_of_atoms": 0.083, "formation_energy_eV_per_atom": -0.771, "structure_is_from": "the Materials Project"}], "energy_above_that_mixture_meV_per_atom": -5}, "notes_on_the_results": {"notes": ["Through its 8 O, Ba shares faces with 4 Ba, 1 Tm and 4 Cu, and corners with 4 Ba, 4 Tm and 4 Cu. Through its 8 O, Tm shares faces with 2 Ba, edges with 4 Tm and 8 Cu, and corners with 8 Ba. Through its 2 O, Cu1 shares corners with 8 Ba and 2 Cu (Cu–O–Cu 180°). Through its 5 O, Cu2 shares faces with 4 Ba, edges with 4 Tm, and corners with 5 Cu (Cu–O–Cu 170 to 180°).", "The relaxed crystal is itself among the listed phases, one built by analogy with a form of Ba₂SmCu₃O₆.", "Holding 4f in the core leaves false steps in formation energy from one lanthanide to the next. In our tests against measurement, and relative to La₂O₃, the sesquioxides in plain r²SCAN are bound too weakly by 0.4 eV for each Pr, 0.25 for Nd and 0.1 for Sm, and too strongly by up to 0.1 for Tb to Er and 0.2 for Tm. Gd's and Lu's, with 4f in the valence, are 0.15 and 0.2 too weak on that scale. The steps are smaller in alloys. The energy above the hull mostly cancels these steps. r²SCAN binds monovalent Cu in oxides too weakly against divalent Cu and the metal, by about 0.1 eV for each Cu atom in our test against measurement. So it makes Cu₂O unstable against CuO and Cu, though the real one is stable. A frozen 4f shell overstates the lanthanides' contraction. In our r²SCAN tests against measured cells, insulators' volumes were typically 2% too large with Pr or Nd and 1 to 2% too small with Dy to Tm, against 0.5% too large with Y, La or Lu. Tm's empty 4f level may really lie below the conduction band, and narrow the gap.", "Without a U, the gap in r²SCAN of a compound with moments on an open d shell can be several times too narrow."]}, "run_times": {"relaxation_and_ground_state": ["The learned potential PET-OMat, first guess at the structure, which DFT may not use (12 atoms): 9 s on 4 vCPUs (AMD EPYC).", "Our DFT code, r²SCAN single point, 15 runs: from 13 s (12 atoms, 144 k-points, light settings) to 82 s (24 atoms, 72 k-points, spin-polarised, light settings) on 4 vCPUs (AMD EPYC), summing to 7.4 min.", "Our DFT code, r²SCAN single point, 3 runs (spin-polarised): from 18 s (12 atoms, 486 k-points) to 21 s (24 atoms, 100 k-points) on 16 vCPUs (AMD EPYC), summing to 58 s.", "Our DFT code, r²SCAN relaxation, 4 runs: from 12 s (12 atoms, 200 k-points, 6 steps) to 30 s (24 atoms, 100 k-points, spin-polarised, 6 steps) on 16 vCPUs (AMD EPYC), summing to 84 s.", "Our DFT code, r²SCAN single point with band energies, 2 runs (24 atoms, 100 k-points, spin-polarised): 20 s (bands at 6 k-points) and 37 s (bands at 59 k-points) on 16 vCPUs (AMD EPYC).", "Together these used 83 vCPU-minutes."]}}